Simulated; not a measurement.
{"formula": "AgI", "space_group": "P6_3mc", "property": "an insulator's gap by self-consistent GW, the same whatever the starting functional", "method": {"name": "QSGW, starting from the crystal as relaxed in r²SCAN+rVV10", "program": "VASP 6.6.1; our DFT code", "as_run": ["QSGW, by VASP on top of our DFT code's G₀W₀, on the structure that r²SCAN+rVV10 relaxed in our DFT code, without spin–orbit coupling or phonons. Starting from HSE06, the levels and orbitals are iterated in both G and the screening."], "by_quantity": ["band gap, least direct gap: QSGW"], "in_general": "Quasiparticle self-consistent GW iterates the levels and orbitals until they reproduce themselves, so it doesn't depend on the starting functional. Its screening lacks the attraction between electrons and holes and is too weak, so its gaps were 0.55 eV wider than measured ones on average over 154 crystals (Großmann and colleagues, 2025). Spin–orbit coupling and phonons, which both narrow gaps, are left out. Our DFT code calculates the first step and VASP the further cycles. Our own scripts extrapolate the first step in plane waves and k-points, add the cycles' change, corrected for their coarse mesh, and interpolate onto denser bands."}, "notes": ["QSGW, by VASP on top of our DFT code's G₀W₀, on the structure that r²SCAN+rVV10 relaxed in our DFT code, without spin–orbit coupling or phonons. Starting from HSE06, the levels and orbitals are iterated in both G and the screening.", "Spin–orbit coupling on I can narrow the gap by tenths of an eV or more where its p or d states form a band edge, above all a degenerate one."], "values": {"band_gap_by_QSGW_in_eV": 3.64, "least_direct_gap_by_QSGW_in_eV": 3.64}, "structure": {"cell": {"a": 4.605, "c": 7.538}, "sites": [["Ag", "2b", "1/3", "2/3", 0], ["I", "2b", "1/3", "2/3", 0.3742]], "relaxed_in": "r²SCAN+rVV10", "starting_structure": "a measured one from the Crystallography Open Database"}, "notes_on_the_results": {"notes": ["Band gap by QSGW: 3.64 eV, direct, at Γ.", "Between the two edge states HSE06 gives a gap of 2.53 eV, one step of GW from it gives 3.14 and QSGW gives 3.64."], "on_the_method": {"caveats": ["The numerical error is about ±0.09 eV, its largest part from the first step's extrapolations."], "uncertainty_of_the_calculation": {"band gap": "0.09 eV"}}}, "run_times": {"this_calculation": ["Our DFT code, G₀W₀@HSE06 quasiparticle energies with their ground state, 2 runs (4 atoms, 350 bands, 100 eV screening cutoff): 76 s (18 k-points) and 2.5 min (48 k-points) on 4 vCPUs (AMD EPYC).", "Our DFT code, G₀W₀@r²SCAN quasiparticle energies with their ground state, 3 runs (4 atoms, 4 k-points): from 5 s (350 bands, 100 eV screening cutoff) to 71 s (1,354 bands, 260 eV screening cutoff) on 4 vCPUs (AMD EPYC), summing to 95 s.", "Our DFT code, G₀W₀@r²SCAN quasiparticle energies with their ground state (4 atoms, 4 k-points, 2,551 bands, 400 eV screening cutoff): 2.4 min on 16 vCPUs (AMD EPYC).", "Our DFT code, r²SCAN+rVV10 single point with band energies (4 atoms, 75 k-points, bands at 10 k-points): 5 s on 4 vCPUs (AMD EPYC)."]}}